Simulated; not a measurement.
{"material": "amorphous Si₀.₉Y₀.₁O₁.₆₇N₀.₁₉ on GaN", "family": "amorphous insulators on GaN and silicon carbide", "design": {"channel": "GaN", "host": "Si", "guest": "Y", "share": 0.1, "nitrogen": 0.1}, "what": "one periodic stack of amorphous Si₀.₉Y₀.₁O₁.₆₇N₀.₁₉ and GaN(0001), with two interfaces", "formula": "Ga120Y4H18N128O79Si38", "method": "Quenched from the melt with the learned potential PET-MAD, and partly relaxed in r²SCAN with the channel's inner planes held. The barriers use this stack's line-up, HSE06 edges for the channel, and dielectric-dependent PBE0 edges for the vibrating glass. The channel is two mirrored halves, whose backs are capped with hydrogen and face each other across a gap.", "check_against_measurements": {"summary": "Barriers for holes were compared with 18 photoemission values from three groups, mostly of simple oxides on GaN. A change of insulator within one group's values was 0.63 eV off, against 1.03 eV for predicting no change, but among the metal oxides alone it was hardly better than predicting no change. Barriers for electrons failed the same check (1.6 eV off, no better than no change), and oxynitrides, the interface's own dipole and the other properties are unchecked.", "properties": {"barrier for holes": {"bar": "missed, with an error in a change of 0.63 eV, where 0.5 was allowed and predicting no change gives 1.03", "least_change_taken_as_resolved": "0.65 eV"}}, "failed": {"barrier for electrons": "an error in a change of 1.63 eV, against a bar of 0.50 and 1.60 for predicting no change"}}, "known_limit": "Against 12 measured cases on GaN and SiC, ten of this method's conduction edges were within about 0.8 eV, as often high as low. MgO's was about 3 eV too low, and that of an oxide of Al and Ti 1.5 eV too high. So a change in the barrier for electrons between insulators was no better than predicting none.", "caveats": ["By our own rule, a cell is partly crystallised if its cations' strongest Bragg peak is over half a perfect crystal's. Glassy ones have 0.15 to 0.4 of it, and some lie between.", "The hybrid's gaps of these glasses can miss those of real films by about 2 eV either way. Silica's is 9.9 eV against a measured 8.9 (Afanas'ev and Stesmans, 2000), and MgO's barriers on GaN are 2.3 eV for holes and 0.1 for electrons, against a measured 1.2 and 2.8 (Supardan and colleagues, 2019)."], "against_photoemission": "This very pair wasn't compared. In the check's SiO₂ on GaN, the barrier for holes is within 0.1 eV of the median of 2 series of measurements (whose values span 1.2 eV). Nitrogen moves the valence edge, and this design may miss by another amount.", "quench_ps": 13.8, "partly_crystallised": false, "strongest_bragg_peak_of_the_cations": 0.265, "barriers_ev": {"electrons": 4.196, "holes": 0.527}, "r2scan_gap_at_one_k_point_ev": 0.146, "largest_force_left_ev_angstrom": 0.118, "structure_from_learned_potential": {"lattice_angstrom": [[9.567, 5.524, 0.0], [-9.567, 5.524, 0.0], [0.0, 0.0, 47.206]], "sites_fractional": [["Ga", 0.9894, 0.4953, 0.5946], ["Ga", 0.1577, 0.8299, 0.5919], ["Ga", 0.0118, 0.0039, 0.5946], ["Ga", 0.1722, 0.3411, 0.5957], ["Ga", 0.3277, 0.6688, 0.5929], ["Ga", 0.3357, 0.1679, 0.5949], ["Ga", 0.501, 0.5015, 0.5918], ["Ga", 0.666, 0.8319, 0.5923], ["Ga", 0.4944, 0.0011, 0.5934], ["Ga", 0.6559, 0.3349, 0.5976], ["Ga", 0.8282, 0.6665, 0.5945], ["Ga", 0.8275, 0.1627, 0.5953], ["N", 0.1595, 0.6626, 0.5808], ["N", 0.3257, 0.9946, 0.5805], ["N", 0.1725, 0.1764, 0.5811], ["N", 0.3343, 0.5071, 0.5806], ["N", 0.4945, 0.8338, 0.5806], ["N", 0.4976, 0.3334, 0.579], ["N", 0.6662, 0.6698, 0.579], ["N", 0.8398, 0.0024, 0.5819], ["N", 0.6631, 0.1694, 0.5821], ["N", 0.8273, 0.4979, 0.5809], ["N", 0.9939, 0.8311, 0.58], ["N", 0.997, 0.3307, 0.583], ["Ga", 0.1654, 0.6657, 0.539], ["Ga", 0.3326, 0.9999, 0.5391], ["Ga", 0.1683, 0.1686, 0.5397], ["Ga", 0.3336, 0.5005, 0.5391], ["Ga", 0.4992, 0.8334, 0.539], ["Ga", 0.5005, 0.3329, 0.5389], ["Ga", 0.6671, 0.6669, 0.5386], ["Ga", 0.8351, 0.0009, 0.5398], ["Ga", 0.6665, 0.1685, 0.5401], ["Ga", 0.8317, 0.4993, 0.5399], ["Ga", 0.9981, 0.8326, 0.5389], ["Ga", 0.9998, 0.3328, 0.5402], ["N", 0.0, 0.5, 0.5258], ["N", 0.1667, 0.8333, 0.5258], ["N", 0.0, 0.0, 0.5258], ["N", 0.1667, 0.3333, 0.5258], ["N", 0.3333, 0.6667, 0.5258], ["N", 0.3333, 0.1667, 0.5258], ["N", 0.5, 0.5, 0.5258], ["N", 0.6667, 0.8333, 0.5258], ["N", 0.5, 0.0, 0.5258], ["N", 0.6667, 0.3333, 0.5258], ["N", 0.8333, 0.6667, 0.5258], ["N", 0.8333, 0.1667, 0.5258], ["Ga", 0.0, 0.5, 0.4843], ["Ga", 0.1667, 0.8333, 0.4843], ["Ga", 0.0, 0.0, 0.4843], ["Ga", 0.1667, 0.3333, 0.4843], ["Ga", 0.3333, 0.6667, 0.4843], ["Ga", 0.3333, 0.1667, 0.4843], ["Ga", 0.5, 0.5, 0.4843], ["Ga", 0.6667, 0.8333, 0.4843], ["Ga", 0.5, 0.0, 0.4843], ["Ga", 0.6667, 0.3333, 0.4843], ["Ga", 0.8333, 0.6667, 0.4843], ["Ga", 0.8333, 0.1667, 0.4843], ["N", 0.1667, 0.6667, 0.4708], ["N", 0.3333, 1.0, 0.4708], ["N", 0.1667, 0.1667, 0.4708], ["N", 0.3333, 0.5, 0.4708], ["N", 0.5, 0.8333, 0.4708], ["N", 0.5, 0.3333, 0.4708], ["N", 0.6667, 0.6667, 0.4708], ["N", 0.8333, 1.0, 0.4708], ["N", 0.6667, 0.1667, 0.4708], ["N", 0.8333, 0.5, 0.4708], ["N", 0.0, 0.8333, 0.4708], ["N", 1.0, 0.3333, 0.4708], ["Ga", 0.1667, 0.6667, 0.4293], ["Ga", 0.3333, 1.0, 0.4293], ["Ga", 0.1667, 0.1667, 0.4293], ["Ga", 0.3333, 0.5, 0.4293], ["Ga", 0.5, 0.8333, 0.4293], ["Ga", 0.5, 0.3333, 0.4293], ["Ga", 0.6667, 0.6667, 0.4293], ["Ga", 0.8333, 1.0, 0.4293], ["Ga", 0.6667, 0.1667, 0.4293], ["Ga", 0.8333, 0.5, 0.4293], ["Ga", 0.0, 0.8333, 0.4293], ["Ga", 1.0, 0.3333, 0.4293], ["N", 0.0, 0.5, 0.4158], ["N", 0.1667, 0.8333, 0.4158], ["N", 0.0, 0.0, 0.4158], ["N", 0.1667, 0.3333, 0.4158], ["N", 0.3333, 0.6667, 0.4158], ["N", 0.3333, 0.1667, 0.4158], ["N", 0.5, 0.5, 0.4158], ["N", 0.6667, 0.8333, 0.4158], ["N", 0.5, 0.0, 0.4158], ["N", 0.6667, 0.3333, 0.4158], ["N", 0.8333, 0.6667, 0.4158], ["N", 0.8333, 0.1667, 0.4158], ["Ga", 0.0, 0.5, 0.3743], ["Ga", 0.1667, 0.8333, 0.3743], ["Ga", 0.0, 0.0, 0.3743], ["Ga", 0.1667, 0.3333, 0.3743], ["Ga", 0.3333, 0.6667, 0.3743], ["Ga", 0.3333, 0.1667, 0.3743], ["Ga", 0.5, 0.5, 0.3743], ["Ga", 0.6667, 0.8333, 0.3743], ["Ga", 0.5, 0.0, 0.3743], ["Ga", 0.6667, 0.3333, 0.3743], ["Ga", 0.8333, 0.6667, 0.3743], ["Ga", 0.8333, 0.1667, 0.3743], ["N", 0.1667, 0.6667, 0.3607], ["N", 0.3333, 1.0, 0.3607], ["N", 0.1667, 0.1667, 0.3607], ["N", 0.3333, 0.5, 0.3607], ["N", 0.5, 0.8333, 0.3607], ["N", 0.5, 0.3333, 0.3607], ["N", 0.6667, 0.6667, 0.3607], ["N", 0.8333, 1.0, 0.3607], ["N", 0.6667, 0.1667, 0.3607], ["N", 0.8333, 0.5, 0.3607], ["N", 0.0, 0.8333, 0.3607], ["N", 1.0, 0.3333, 0.3607], ["H", 0.3333, 1.0, 0.3391], ["H", 0.1667, 0.1667, 0.3391], ["H", 0.3333, 0.5, 0.3391], ["H", 0.5, 0.8333, 0.3391], ["H", 0.6667, 0.6667, 0.3391], ["H", 0.6667, 0.1667, 0.3391], ["H", 0.8333, 0.5, 0.3391], ["H", 0.0, 0.8333, 0.3391], ["H", 1.0, 0.3333, 0.3391], ["Ga", 0.0004, 0.498, 0.0016], ["Ga", 0.1683, 0.8321, 0.0011], ["Ga", 0.0056, 0.0027, 0.0007], ["Ga", 0.1713, 0.329, 0.0001], ["Ga", 0.3397, 0.6674, 0.0022], ["Ga", 0.3378, 0.1667, 0.0026], ["Ga", 0.4993, 0.5007, 0.0057], ["Ga", 0.6721, 0.8369, 0.9979], ["Ga", 0.5179, 0.0095, 0.996], ["Ga", 0.6679, 0.3349, 0.0014], ["Ga", 0.8315, 0.6621, 0.9997], ["Ga", 0.8391, 0.1769, 0.0008], ["N", 0.1724, 0.6693, 0.0135], ["N", 0.3402, 0.9956, 0.0117], ["N", 0.1689, 0.1626, 0.0151], ["N", 0.3321, 0.4959, 0.0151], ["N", 0.5089, 0.8394, 0.0123], ["N", 0.5022, 0.3371, 0.0154], ["N", 0.6665, 0.6704, 0.0133], ["N", 0.8373, 0.0031, 0.0114], ["N", 0.6703, 0.1697, 0.0153], ["N", 0.8335, 0.5011, 0.0147], ["N", 0.0012, 0.832, 0.0123], ["N", 0.0108, 0.3377, 0.0145], ["Ga", 0.1673, 0.6669, 0.0554], ["Ga", 0.3355, 0.9989, 0.0544], ["Ga", 0.1668, 0.1665, 0.0558], ["Ga", 0.3318, 0.4987, 0.0562], ["Ga", 0.5023, 0.836, 0.0543], ["Ga", 0.5009, 0.3333, 0.0564], ["Ga", 0.6675, 0.6685, 0.0555], ["Ga", 0.8335, 0.0007, 0.0545], ["Ga", 0.6665, 0.1664, 0.0554], ["Ga", 0.8328, 0.4997, 0.0555], ["Ga", 0.0003, 0.8332, 0.055], ["Ga", 0.0015, 0.3339, 0.0554], ["N", 0.0, 0.5, 0.0686], ["N", 0.1667, 0.8333, 0.0686], ["N", 0.0, 0.0, 0.0686], ["N", 0.1667, 0.3333, 0.0686], ["N", 0.3333, 0.6667, 0.0686], ["N", 0.3333, 0.1667, 0.0686], ["N", 0.5, 0.5, 0.0686], ["N", 0.6667, 0.8333, 0.0686], ["N", 0.5, 0.0, 0.0686], ["N", 0.6667, 0.3333, 0.0686], ["N", 0.8333, 0.6667, 0.0686], ["N", 0.8333, 0.1667, 0.0686], ["Ga", 0.0, 0.5, 0.11], ["Ga", 0.1667, 0.8333, 0.11], ["Ga", 0.0, 0.0, 0.11], ["Ga", 0.1667, 0.3333, 0.11], ["Ga", 0.3333, 0.6667, 0.11], ["Ga", 0.3333, 0.1667, 0.11], ["Ga", 0.5, 0.5, 0.11], ["Ga", 0.6667, 0.8333, 0.11], ["Ga", 0.5, 0.0, 0.11], ["Ga", 0.6667, 0.3333, 0.11], ["Ga", 0.8333, 0.6667, 0.11], ["Ga", 0.8333, 0.1667, 0.11], ["N", 0.1667, 0.6667, 0.1236], ["N", 0.3333, 1.0, 0.1236], ["N", 0.1667, 0.1667, 0.1236], ["N", 0.3333, 0.5, 0.1236], ["N", 0.5, 0.8333, 0.1236], ["N", 0.5, 0.3333, 0.1236], ["N", 0.6667, 0.6667, 0.1236], ["N", 0.8333, 1.0, 0.1236], ["N", 0.6667, 0.1667, 0.1236], ["N", 0.8333, 0.5, 0.1236], ["N", 0.0, 0.8333, 0.1236], ["N", 1.0, 0.3333, 0.1236], ["Ga", 0.1667, 0.6667, 0.1651], ["Ga", 0.3333, 1.0, 0.1651], ["Ga", 0.1667, 0.1667, 0.1651], ["Ga", 0.3333, 0.5, 0.1651], ["Ga", 0.5, 0.8333, 0.1651], ["Ga", 0.5, 0.3333, 0.1651], ["Ga", 0.6667, 0.6667, 0.1651], ["Ga", 0.8333, 1.0, 0.1651], ["Ga", 0.6667, 0.1667, 0.1651], ["Ga", 0.8333, 0.5, 0.1651], ["Ga", 0.0, 0.8333, 0.1651], ["Ga", 1.0, 0.3333, 0.1651], ["N", 0.0, 0.5, 0.1786], ["N", 0.1667, 0.8333, 0.1786], ["N", 0.0, 0.0, 0.1786], ["N", 0.1667, 0.3333, 0.1786], ["N", 0.3333, 0.6667, 0.1786], ["N", 0.3333, 0.1667, 0.1786], ["N", 0.5, 0.5, 0.1786], ["N", 0.6667, 0.8333, 0.1786], ["N", 0.5, 0.0, 0.1786], ["N", 0.6667, 0.3333, 0.1786], ["N", 0.8333, 0.6667, 0.1786], ["N", 0.8333, 0.1667, 0.1786], ["Ga", 0.0, 0.5, 0.2201], ["Ga", 0.1667, 0.8333, 0.2201], ["Ga", 0.0, 0.0, 0.2201], ["Ga", 0.1667, 0.3333, 0.2201], ["Ga", 0.3333, 0.6667, 0.2201], ["Ga", 0.3333, 0.1667, 0.2201], ["Ga", 0.5, 0.5, 0.2201], ["Ga", 0.6667, 0.8333, 0.2201], ["Ga", 0.5, 0.0, 0.2201], ["Ga", 0.6667, 0.3333, 0.2201], ["Ga", 0.8333, 0.6667, 0.2201], ["Ga", 0.8333, 0.1667, 0.2201], ["N", 0.1667, 0.6667, 0.2336], ["N", 0.3333, 1.0, 0.2336], ["N", 0.1667, 0.1667, 0.2336], ["N", 0.3333, 0.5, 0.2336], ["N", 0.5, 0.8333, 0.2336], ["N", 0.5, 0.3333, 0.2336], ["N", 0.6667, 0.6667, 0.2336], ["N", 0.8333, 1.0, 0.2336], ["N", 0.6667, 0.1667, 0.2336], ["N", 0.8333, 0.5, 0.2336], ["N", 0.0, 0.8333, 0.2336], ["N", 1.0, 0.3333, 0.2336], ["H", 0.3333, 1.0, 0.2552], ["H", 0.1667, 0.1667, 0.2552], ["H", 0.3333, 0.5, 0.2552], ["H", 0.5, 0.8333, 0.2552], ["H", 0.6667, 0.6667, 0.2552], ["H", 0.6667, 0.1667, 0.2552], ["H", 0.8333, 0.5, 0.2552], ["H", 0.0, 0.8333, 0.2552], ["H", 1.0, 0.3333, 0.2552], ["Si", 0.4923, 0.2823, 0.9469], ["Si", 0.2292, 0.2329, 0.8463], ["N", 0.3746, 0.3583, 0.8288], ["O", 0.462, 0.8473, 0.7136], ["O", 0.8347, 0.53, 0.8204], ["O", 0.1818, 0.395, 0.7331], ["O", 0.8792, 0.6961, 0.8647], ["O", 0.7341, 0.9948, 0.7291], ["O", 0.4736, 0.8078, 0.9239], ["O", 0.6325, 0.8639, 0.865], ["Si", 0.8612, 0.4117, 0.8969], ["Si", 0.6172, 0.9312, 0.9359], ["O", 0.4702, 0.2258, 0.9148], ["Si", 0.13, 0.1761, 0.9394], ["O", 0.9562, 0.6964, 0.7289], ["O", 0.069, 0.7577, 0.7795], ["Si", 0.3502, 0.6579, 0.9342], ["O", 0.3808, 0.643, 0.9667], ["O", 0.5288, 0.4915, 0.6287], ["O", 0.7065, 0.0214, 0.9094], ["O", 0.9465, 0.2837, 0.7028], ["Si", 0.9805, 0.5988, 0.7062], ["O", 0.2034, 0.6508, 0.9298], ["O", 0.1301, 0.8081, 0.8871], ["O", 0.6539, 0.81, 0.7741], ["O", 0.442, 0.1764, 0.626], ["O", 0.8981, 0.0936, 0.8744], ["Si", 0.4511, 0.0903, 0.6527], ["O", 0.7286, 0.274, 0.8067], ["O", 0.7069, 0.8558, 0.9525], ["O", 0.9918, 0.5479, 0.966], ["Si", 0.5594, 0.8639, 0.7903], ["O", 0.9944, 0.5079, 0.6345], ["O", 0.0654, 0.5414, 0.7249], ["O", 0.2545, 0.8981, 0.8364], ["O", 0.8432, 0.479, 0.6925], ["O", 0.3685, 0.9996, 0.8895], ["Si", 0.4761, 0.7588, 0.8522], ["O", 0.6638, 0.9657, 0.6778], ["N", 0.1913, 0.0782, 0.9208], ["O", 0.2842, 0.1576, 0.8682], ["O", 0.8609, 0.2501, 0.9654], ["Si", 0.3298, 0.1179, 0.8975], ["O", 0.4702, 0.4267, 0.8858], ["O", 0.6924, 0.1206, 0.8548], ["O", 0.1661, 0.4825, 0.68], ["O", 0.2653, 0.6497, 0.6381], ["Si", 0.9834, 0.1161, 0.8056], ["O", 0.1301, 0.7949, 0.6327], ["O", 0.4359, 0.6007, 0.8584], ["Si", 0.6233, 0.8821, 0.7082], ["O", 0.0484, 0.2205, 0.9177], ["O", 0.1141, 0.0185, 0.6274], ["O", 0.2936, 0.999, 0.6648], ["Si", 0.6701, 0.5229, 0.6448], ["O", 0.1909, 0.2955, 0.9629], ["O", 0.5696, 0.1668, 0.6754], ["O", 0.3572, 0.3606, 0.7677], ["N", 0.2886, 0.9462, 0.7383], ["Si", 0.0603, 0.6419, 0.9392], ["Si", 0.9644, 0.7255, 0.8932], ["Si", 0.8174, 0.8485, 0.7737], ["O", 0.5883, 0.3973, 0.7921], ["O", 0.3543, 0.1482, 0.7945], ["Si", 0.7476, 0.1543, 0.8215], ["O", 0.6373, 0.5485, 0.8441], ["O", 0.3586, 0.1718, 0.965], ["O", 0.9729, 0.3672, 0.8852], ["Si", 0.133, 0.9322, 0.6529], ["O", 0.6106, 0.7278, 0.7062], ["O", 0.4904, 0.4303, 0.9441], ["Si", 0.3953, 0.8874, 0.7396], ["Y", 0.2718, 0.9278, 0.7911], ["O", 0.2153, 0.3844, 0.6333], ["O", 0.7685, 0.4265, 0.8719], ["O", 0.4818, 0.7721, 0.8185], ["O", 0.5026, 0.9819, 0.6351], ["O", 0.0942, 0.685, 0.6803], ["N", 0.9425, 0.5802, 0.9118], ["Si", 0.7293, 0.0237, 0.8751], ["Si", 0.7781, 0.5466, 0.8502], ["O", 0.7795, 0.1318, 0.6345], ["O", 0.8849, 0.9474, 0.8017], ["Si", 0.1158, 0.6514, 0.6481], ["Si", 0.0915, 0.425, 0.7103], ["Si", 0.7187, 0.2214, 0.9494], ["O", 0.6421, 0.6541, 0.9154], ["N", 0.4314, 0.8642, 0.7721], ["Si", 0.2963, 0.3402, 0.7357], ["O", 0.035, 0.9019, 0.679], ["N", 0.6016, 0.0415, 0.9584], ["Si", 0.0724, 0.9252, 0.936], ["O", 0.7609, 0.2837, 0.9175], ["O", 0.7951, 0.6799, 0.963], ["Y", 0.7898, 0.2986, 0.6698], ["O", 0.9267, 0.93, 0.7476], ["O", 0.664, 0.0191, 0.8023], ["N", 0.6417, 0.3101, 0.9626], ["O", 0.6472, 0.8462, 0.63], ["Si", 0.4773, 0.4829, 0.8528], ["O", 0.1941, 0.1788, 0.7257], ["O", 0.1112, 0.1285, 0.8249], ["O", 0.9077, 0.189, 0.8229], ["Si", 0.5247, 0.5707, 0.6929], ["Si", 0.9257, 0.6604, 0.7643], ["Si", 0.7679, 0.7514, 0.9365], ["Si", 0.7431, 0.4189, 0.7956], ["Si", 0.6505, 0.9765, 0.6447], ["O", 0.4272, 0.4469, 0.7152], ["Si", 0.417, 0.3117, 0.7949], ["O", 0.8073, 0.6626, 0.6329], ["O", 0.6348, 0.534, 0.6779], ["O", 0.8425, 0.489, 0.7681], ["Si", 0.0185, 0.2476, 0.8849], ["Y", 0.11, 0.9473, 0.7224], ["O", 0.3603, 0.5385, 0.9168], ["Si", 0.2736, 0.5138, 0.6545], ["O", 0.3564, 0.7779, 0.8681], ["O", 0.1132, 0.8135, 0.9518], ["N", 0.9237, 0.8236, 0.917], ["O", 0.4236, 0.579, 0.6686], ["Si", 0.2769, 0.8694, 0.8678], ["O", 0.6994, 0.3919, 0.6363], ["O", 0.8079, 0.6981, 0.7746], ["O", 0.1588, 0.3029, 0.8664], ["Si", 0.4898, 0.5104, 0.9148], ["O", 0.0254, 0.1956, 0.7763], ["O", 0.0293, 0.0167, 0.9595], ["Y", 0.9559, 0.137, 0.7353]]}, "structure_after_r2scan": {"lattice_angstrom": [[9.567, 5.524, 0.0], [-9.567, 5.524, 0.0], [0.0, 0.0, 47.206]], "sites_fractional": [["Ga", 0.9894, 0.4955, 0.5947], ["Ga", 0.159, 0.8291, 0.5919], ["Ga", 0.0147, 0.004, 0.5943], ["Ga", 0.1721, 0.3401, 0.5954], ["Ga", 0.3288, 0.668, 0.5933], ["Ga", 0.3337, 0.1633, 0.5957], ["Ga", 0.501, 0.5001, 0.5922], ["Ga", 0.6672, 0.831, 0.5924], ["Ga", 0.4962, 0.0012, 0.5938], ["Ga", 0.6526, 0.3317, 0.5986], ["Ga", 0.8279, 0.6649, 0.5948], ["Ga", 0.8286, 0.1616, 0.5955], ["N", 0.1606, 0.6618, 0.5808], ["N", 0.3269, 0.9929, 0.5804], ["N", 0.173, 0.1764, 0.5807], ["N", 0.3349, 0.5067, 0.5807], ["N", 0.4958, 0.8336, 0.5807], ["N", 0.4957, 0.3312, 0.5794], ["N", 0.6663, 0.6684, 0.579], ["N", 0.8415, 0.002, 0.5819], ["N", 0.6647, 0.1687, 0.5822], ["N", 0.8265, 0.4965, 0.5811], ["N", 0.9947, 0.83, 0.5802], ["N", 0.9973, 0.3306, 0.583], ["Ga", 0.1656, 0.6656, 0.5392], ["Ga", 0.333, 0.9999, 0.5392], ["Ga", 0.1686, 0.1688, 0.5397], ["Ga", 0.334, 0.5008, 0.5393], ["Ga", 0.4991, 0.8333, 0.5392], ["Ga", 0.5004, 0.3327, 0.5393], ["Ga", 0.6671, 0.6666, 0.5387], ["Ga", 0.8355, 0.001, 0.5399], ["Ga", 0.6667, 0.1687, 0.5403], ["Ga", 0.8314, 0.4991, 0.5402], ["Ga", 0.998, 0.8323, 0.5391], ["Ga", 0.9996, 0.3328, 0.5404], ["N", 0.0, 0.5, 0.5258], ["N", 0.1667, 0.8333, 0.5258], ["N", 0.0, 0.0, 0.5258], ["N", 0.1667, 0.3333, 0.5258], ["N", 0.3333, 0.6667, 0.5258], ["N", 0.3333, 0.1667, 0.5258], ["N", 0.5, 0.5, 0.5258], ["N", 0.6667, 0.8333, 0.5258], ["N", 0.5, 0.0, 0.5258], ["N", 0.6667, 0.3333, 0.5258], ["N", 0.8333, 0.6667, 0.5258], ["N", 0.8333, 0.1667, 0.5258], ["Ga", 0.0, 0.5, 0.4843], ["Ga", 0.1667, 0.8333, 0.4843], ["Ga", 0.0, 0.0, 0.4843], ["Ga", 0.1667, 0.3333, 0.4843], ["Ga", 0.3333, 0.6667, 0.4843], ["Ga", 0.3333, 0.1667, 0.4843], ["Ga", 0.5, 0.5, 0.4843], ["Ga", 0.6667, 0.8333, 0.4843], ["Ga", 0.5, 0.0, 0.4843], ["Ga", 0.6667, 0.3333, 0.4843], ["Ga", 0.8333, 0.6667, 0.4843], ["Ga", 0.8333, 0.1667, 0.4843], ["N", 0.1667, 0.6667, 0.4708], ["N", 0.3333, 1.0, 0.4708], ["N", 0.1667, 0.1667, 0.4708], ["N", 0.3333, 0.5, 0.4708], ["N", 0.5, 0.8333, 0.4708], ["N", 0.5, 0.3333, 0.4708], ["N", 0.6667, 0.6667, 0.4708], ["N", 0.8333, 1.0, 0.4708], ["N", 0.6667, 0.1667, 0.4708], ["N", 0.8333, 0.5, 0.4708], ["N", 0.0, 0.8333, 0.4708], ["N", 1.0, 0.3333, 0.4708], ["Ga", 0.1667, 0.6667, 0.4293], ["Ga", 0.3333, 1.0, 0.4293], ["Ga", 0.1667, 0.1667, 0.4293], ["Ga", 0.3333, 0.5, 0.4293], ["Ga", 0.5, 0.8333, 0.4293], ["Ga", 0.5, 0.3333, 0.4293], ["Ga", 0.6667, 0.6667, 0.4293], ["Ga", 0.8333, 1.0, 0.4293], ["Ga", 0.6667, 0.1667, 0.4293], ["Ga", 0.8333, 0.5, 0.4293], ["Ga", 0.0, 0.8333, 0.4293], ["Ga", 1.0, 0.3333, 0.4293], ["N", 0.0, 0.5, 0.4158], ["N", 0.1667, 0.8333, 0.4158], ["N", 0.0, 0.0, 0.4158], ["N", 0.1667, 0.3333, 0.4158], ["N", 0.3333, 0.6667, 0.4158], ["N", 0.3333, 0.1667, 0.4158], ["N", 0.5, 0.5, 0.4158], ["N", 0.6667, 0.8333, 0.4158], ["N", 0.5, 0.0, 0.4158], ["N", 0.6667, 0.3333, 0.4158], ["N", 0.8333, 0.6667, 0.4158], ["N", 0.8333, 0.1667, 0.4158], ["Ga", 0.0, 0.5, 0.3743], ["Ga", 0.1667, 0.8333, 0.3743], ["Ga", 0.0, 0.0, 0.3743], ["Ga", 0.1667, 0.3333, 0.3743], ["Ga", 0.3333, 0.6667, 0.3743], ["Ga", 0.3333, 0.1667, 0.3743], ["Ga", 0.5, 0.5, 0.3743], ["Ga", 0.6667, 0.8333, 0.3743], ["Ga", 0.5, 0.0, 0.3743], ["Ga", 0.6667, 0.3333, 0.3743], ["Ga", 0.8333, 0.6667, 0.3743], ["Ga", 0.8333, 0.1667, 0.3743], ["N", 0.1667, 0.6667, 0.3607], ["N", 0.3333, 1.0, 0.3607], ["N", 0.1667, 0.1667, 0.3607], ["N", 0.3333, 0.5, 0.3607], ["N", 0.5, 0.8333, 0.3607], ["N", 0.5, 0.3333, 0.3607], ["N", 0.6667, 0.6667, 0.3607], ["N", 0.8333, 1.0, 0.3607], ["N", 0.6667, 0.1667, 0.3607], ["N", 0.8333, 0.5, 0.3607], ["N", 0.0, 0.8333, 0.3607], ["N", 1.0, 0.3333, 0.3607], ["H", 0.3333, 1.0, 0.3391], ["H", 0.1667, 0.1667, 0.3391], ["H", 0.3333, 0.5, 0.3391], ["H", 0.5, 0.8333, 0.3391], ["H", 0.6667, 0.6667, 0.3391], ["H", 0.6667, 0.1667, 0.3391], ["H", 0.8333, 0.5, 0.3391], ["H", 0.0, 0.8333, 0.3391], ["H", 1.0, 0.3333, 0.3391], ["Ga", 0.9982, 0.4967, 0.0011], ["Ga", 0.1649, 0.8299, 0.0003], ["Ga", 0.0028, 0.0009, 0.0002], ["Ga", 0.1684, 0.3269, 0.9992], ["Ga", 0.3344, 0.6637, 0.0019], ["Ga", 0.335, 0.165, 0.0023], ["Ga", 0.4973, 0.499, 0.0045], ["Ga", 0.6698, 0.8353, 0.9974], ["Ga", 0.514, 0.0066, 0.9957], ["Ga", 0.6648, 0.3323, 0.0004], ["Ga", 0.8278, 0.661, 0.9994], ["Ga", 0.8359, 0.1746, 0.0001], ["N", 0.1683, 0.6678, 0.0136], ["N", 0.337, 0.9937, 0.0118], ["N", 0.1664, 0.1609, 0.0149], ["N", 0.33, 0.4934, 0.0149], ["N", 0.5049, 0.8353, 0.0119], ["N", 0.5003, 0.3358, 0.0151], ["N", 0.6637, 0.669, 0.0134], ["N", 0.8349, 0.0015, 0.0114], ["N", 0.6677, 0.1677, 0.015], ["N", 0.8313, 0.4997, 0.0141], ["N", 0.9982, 0.8304, 0.0122], ["N", 0.0076, 0.3356, 0.014], ["Ga", 0.1668, 0.6669, 0.0551], ["Ga", 0.335, 0.9984, 0.0542], ["Ga", 0.1665, 0.1664, 0.0555], ["Ga", 0.3318, 0.4982, 0.0558], ["Ga", 0.5019, 0.8355, 0.0539], ["Ga", 0.5008, 0.3335, 0.056], ["Ga", 0.6668, 0.6681, 0.0553], ["Ga", 0.8331, 0.0005, 0.0542], ["Ga", 0.6662, 0.1663, 0.0551], ["Ga", 0.8324, 0.4995, 0.055], ["Ga", 0.9999, 0.8331, 0.0547], ["Ga", 0.0013, 0.3336, 0.0549], ["N", 0.0, 0.5, 0.0686], ["N", 0.1667, 0.8333, 0.0686], ["N", 0.0, 0.0, 0.0686], ["N", 0.1667, 0.3333, 0.0686], ["N", 0.3333, 0.6667, 0.0686], ["N", 0.3333, 0.1667, 0.0686], ["N", 0.5, 0.5, 0.0686], ["N", 0.6667, 0.8333, 0.0686], ["N", 0.5, 0.0, 0.0686], ["N", 0.6667, 0.3333, 0.0686], ["N", 0.8333, 0.6667, 0.0686], ["N", 0.8333, 0.1667, 0.0686], ["Ga", 0.0, 0.5, 0.11], ["Ga", 0.1667, 0.8333, 0.11], ["Ga", 0.0, 0.0, 0.11], ["Ga", 0.1667, 0.3333, 0.11], ["Ga", 0.3333, 0.6667, 0.11], ["Ga", 0.3333, 0.1667, 0.11], ["Ga", 0.5, 0.5, 0.11], ["Ga", 0.6667, 0.8333, 0.11], ["Ga", 0.5, 0.0, 0.11], ["Ga", 0.6667, 0.3333, 0.11], ["Ga", 0.8333, 0.6667, 0.11], ["Ga", 0.8333, 0.1667, 0.11], ["N", 0.1667, 0.6667, 0.1236], ["N", 0.3333, 1.0, 0.1236], ["N", 0.1667, 0.1667, 0.1236], ["N", 0.3333, 0.5, 0.1236], ["N", 0.5, 0.8333, 0.1236], ["N", 0.5, 0.3333, 0.1236], ["N", 0.6667, 0.6667, 0.1236], ["N", 0.8333, 1.0, 0.1236], ["N", 0.6667, 0.1667, 0.1236], ["N", 0.8333, 0.5, 0.1236], ["N", 0.0, 0.8333, 0.1236], ["N", 1.0, 0.3333, 0.1236], ["Ga", 0.1667, 0.6667, 0.1651], ["Ga", 0.3333, 1.0, 0.1651], ["Ga", 0.1667, 0.1667, 0.1651], ["Ga", 0.3333, 0.5, 0.1651], ["Ga", 0.5, 0.8333, 0.1651], ["Ga", 0.5, 0.3333, 0.1651], ["Ga", 0.6667, 0.6667, 0.1651], ["Ga", 0.8333, 1.0, 0.1651], ["Ga", 0.6667, 0.1667, 0.1651], ["Ga", 0.8333, 0.5, 0.1651], ["Ga", 0.0, 0.8333, 0.1651], ["Ga", 1.0, 0.3333, 0.1651], ["N", 0.0, 0.5, 0.1786], ["N", 0.1667, 0.8333, 0.1786], ["N", 0.0, 0.0, 0.1786], ["N", 0.1667, 0.3333, 0.1786], ["N", 0.3333, 0.6667, 0.1786], ["N", 0.3333, 0.1667, 0.1786], ["N", 0.5, 0.5, 0.1786], ["N", 0.6667, 0.8333, 0.1786], ["N", 0.5, 0.0, 0.1786], ["N", 0.6667, 0.3333, 0.1786], ["N", 0.8333, 0.6667, 0.1786], ["N", 0.8333, 0.1667, 0.1786], ["Ga", 0.0, 0.5, 0.2201], ["Ga", 0.1667, 0.8333, 0.2201], ["Ga", 0.0, 0.0, 0.2201], ["Ga", 0.1667, 0.3333, 0.2201], ["Ga", 0.3333, 0.6667, 0.2201], ["Ga", 0.3333, 0.1667, 0.2201], ["Ga", 0.5, 0.5, 0.2201], ["Ga", 0.6667, 0.8333, 0.2201], ["Ga", 0.5, 0.0, 0.2201], ["Ga", 0.6667, 0.3333, 0.2201], ["Ga", 0.8333, 0.6667, 0.2201], ["Ga", 0.8333, 0.1667, 0.2201], ["N", 0.1667, 0.6667, 0.2336], ["N", 0.3333, 1.0, 0.2336], ["N", 0.1667, 0.1667, 0.2336], ["N", 0.3333, 0.5, 0.2336], ["N", 0.5, 0.8333, 0.2336], ["N", 0.5, 0.3333, 0.2336], ["N", 0.6667, 0.6667, 0.2336], ["N", 0.8333, 1.0, 0.2336], ["N", 0.6667, 0.1667, 0.2336], ["N", 0.8333, 0.5, 0.2336], ["N", 0.0, 0.8333, 0.2336], ["N", 1.0, 0.3333, 0.2336], ["H", 0.3333, 1.0, 0.2552], ["H", 0.1667, 0.1667, 0.2552], ["H", 0.3333, 0.5, 0.2552], ["H", 0.5, 0.8333, 0.2552], ["H", 0.6667, 0.6667, 0.2552], ["H", 0.6667, 0.1667, 0.2552], ["H", 0.8333, 0.5, 0.2552], ["H", 0.0, 0.8333, 0.2552], ["H", 1.0, 0.3333, 0.2552], ["Si", 0.4852, 0.2756, 0.9462], ["Si", 0.2152, 0.2163, 0.8458], ["N", 0.3605, 0.3417, 0.8284], ["O", 0.4463, 0.8453, 0.7113], ["O", 0.8234, 0.5234, 0.8191], ["O", 0.1843, 0.4002, 0.7336], ["O", 0.8652, 0.6842, 0.8641], ["O", 0.7092, 0.9885, 0.7308], ["O", 0.4615, 0.7955, 0.9249], ["O", 0.6164, 0.8484, 0.8651], ["Si", 0.849, 0.4002, 0.8958], ["Si", 0.6049, 0.9218, 0.9357], ["O", 0.4598, 0.2159, 0.9143], ["Si", 0.1189, 0.1641, 0.9389], ["O", 0.9485, 0.6918, 0.7283], ["O", 0.0483, 0.7463, 0.7799], ["Si", 0.3327, 0.6453, 0.933], ["O", 0.347, 0.6229, 0.966], ["O", 0.5298, 0.4914, 0.629], ["O", 0.6894, 0.0098, 0.9088], ["O", 0.9397, 0.2819, 0.7047], ["Si", 0.9837, 0.6018, 0.7059], ["O", 0.191, 0.6443, 0.9259], ["O", 0.1158, 0.7993, 0.8872], ["O", 0.6338, 0.7941, 0.7744], ["O", 0.4565, 0.1724, 0.6245], ["O", 0.8817, 0.0784, 0.8745], ["Si", 0.4623, 0.0896, 0.6524], ["O", 0.729, 0.2682, 0.8062], ["O", 0.6963, 0.8476, 0.9525], ["O", 0.992, 0.5328, 0.9646], ["Si", 0.5416, 0.8543, 0.7892], ["O", 0.9947, 0.5096, 0.6345], ["O", 0.0659, 0.5429, 0.7247], ["O", 0.2416, 0.8839, 0.8365], ["O", 0.8495, 0.4854, 0.6905], ["O", 0.3572, 0.9866, 0.8895], ["Si", 0.4598, 0.7466, 0.8517], ["O", 0.6652, 0.9565, 0.6784], ["N", 0.1822, 0.0663, 0.9212], ["O", 0.2708, 0.144, 0.8684], ["O", 0.8512, 0.2368, 0.9641], ["Si", 0.3192, 0.1055, 0.8973], ["O", 0.4591, 0.4179, 0.8852], ["O", 0.6751, 0.1038, 0.8536], ["O", 0.1525, 0.4688, 0.6794], ["O", 0.2637, 0.6434, 0.6384], ["Si", 0.9699, 0.0972, 0.8056], ["O", 0.1364, 0.7954, 0.6325], ["O", 0.4212, 0.5876, 0.8561], ["Si", 0.6072, 0.8747, 0.7089], ["O", 0.0371, 0.2068, 0.917], ["O", 0.1352, 0.0238, 0.6253], ["O", 0.3045, 0.0021, 0.664], ["Si", 0.6714, 0.5252, 0.6456], ["O", 0.1793, 0.2844, 0.9624], ["O", 0.5811, 0.1672, 0.6748], ["O", 0.3473, 0.3473, 0.7678], ["N", 0.2662, 0.9318, 0.7373], ["Si", 0.0487, 0.6292, 0.9378], ["Si", 0.9499, 0.7143, 0.8927], ["Si", 0.7969, 0.8332, 0.7727], ["O", 0.5759, 0.3789, 0.7921], ["O", 0.3397, 0.1317, 0.7942], ["Si", 0.7353, 0.1404, 0.8206], ["O", 0.6236, 0.5355, 0.8434], ["O", 0.3534, 0.1669, 0.9649], ["O", 0.9602, 0.3537, 0.8846], ["Si", 0.1453, 0.9365, 0.6521], ["O", 0.5951, 0.7203, 0.7081], ["O", 0.4814, 0.4229, 0.9435], ["Si", 0.3775, 0.8791, 0.7382], ["Y", 0.2545, 0.9109, 0.7908], ["O", 0.2131, 0.3792, 0.6331], ["O", 0.758, 0.4147, 0.8703], ["O", 0.4653, 0.7723, 0.8184], ["O", 0.5085, 0.9775, 0.6354], ["O", 0.1008, 0.6884, 0.6804], ["N", 0.9265, 0.568, 0.9113], ["Si", 0.7131, 0.0094, 0.8745], ["Si", 0.7655, 0.5354, 0.8491], ["O", 0.7844, 0.1297, 0.635], ["O", 0.8693, 0.9294, 0.8007], ["Si", 0.1182, 0.6511, 0.6484], ["Si", 0.0883, 0.422, 0.7112], ["Si", 0.7096, 0.2124, 0.9485], ["O", 0.6303, 0.6467, 0.9151], ["N", 0.4144, 0.851, 0.7702], ["Si", 0.2877, 0.3321, 0.7359], ["O", 0.0413, 0.9073, 0.6769], ["N", 0.5905, 0.0337, 0.958], ["Si", 0.0608, 0.9129, 0.9355], ["O", 0.7481, 0.2726, 0.9165], ["O", 0.7823, 0.6699, 0.963], ["Y", 0.7996, 0.3037, 0.6694], ["O", 0.9024, 0.9184, 0.7461], ["O", 0.6512, 0.0126, 0.7995], ["N", 0.6358, 0.3044, 0.9618], ["O", 0.6542, 0.8454, 0.63], ["Si", 0.4633, 0.4697, 0.8519], ["O", 0.1785, 0.174, 0.7251], ["O", 0.0963, 0.1073, 0.8251], ["O", 0.892, 0.1667, 0.8232], ["Si", 0.518, 0.5638, 0.6942], ["Si", 0.9099, 0.6496, 0.7633], ["Si", 0.7568, 0.7424, 0.9362], ["Si", 0.7334, 0.4079, 0.7948], ["Si", 0.6564, 0.9736, 0.6455], ["O", 0.4219, 0.4342, 0.7153], ["Si", 0.4046, 0.2955, 0.7948], ["O", 0.8077, 0.6646, 0.6331], ["O", 0.6342, 0.5373, 0.6785], ["O", 0.8296, 0.4778, 0.7667], ["Si", 0.0043, 0.2329, 0.8843], ["Y", 0.095, 0.9446, 0.7218], ["O", 0.3481, 0.5282, 0.916], ["Si", 0.2673, 0.5054, 0.6551], ["O", 0.3406, 0.7623, 0.8689], ["O", 0.0991, 0.7998, 0.9517], ["N", 0.911, 0.8134, 0.9167], ["O", 0.4157, 0.5692, 0.6697], ["Si", 0.2633, 0.856, 0.8679], ["O", 0.7017, 0.3949, 0.6367], ["O", 0.7872, 0.6828, 0.7721], ["O", 0.1432, 0.2866, 0.8655], ["Si", 0.4789, 0.5021, 0.9141], ["O", 0.0153, 0.1819, 0.7768], ["O", 0.0186, 0.0058, 0.9593], ["Y", 0.9308, 0.1271, 0.7367]]}, "definitions": "The barrier for holes is the channel's valence edge less the insulator's, and that for electrons is the insulator's conduction edge less the channel's. By our own rule, the glass's valence edge passes over one filled level for every 20 anions, which in oxides usually puts it 0.2 to 0.7 eV under the highest, and with nitrogen can put it further. Its conduction edge passes over up to as many empty levels that are spread over fewer than ten atoms.", "run_times": ["r²SCAN and HSE06 on the channel's crystal (4 atoms): 11 s on 16 vCPUs (Intel Xeon).", "melt, quench and vibrations of the glass with PET-MAD, 6 runs (114 atoms): 2,465 to 4,131 s each on 4 vCPUs (AMD EPYC).", "r²SCAN relaxation of the glass in the DFT code, 6 runs (114 atoms): 252 to 622 s each on 16 vCPUs (Intel Xeon).", "levels of the glass in the DFT code, once with HSE06 and twice with dielectric-dependent PBE0, 6 runs (114 atoms): 255 to 846 s each on 16 vCPUs (Intel Xeon).", "melt and quench of the insulator on the channel with PET-MAD, 10 runs (297 atoms): 1,230 to 1,761 s each on 16 vCPUs (AMD EPYC).", "r²SCAN relaxation of the stack in the DFT code, 10 runs (387 atoms): 544 to 1,233 s each on 16 vCPUs (Intel Xeon)."]}